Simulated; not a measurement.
{"formula": "Pt5Se4", "space_group": "P2_1/c", "property": "relaxed structure and ground state", "method": {"name": "rev-vdW-DF2", "program": "VASP 6.6.1", "in_general": "The crystal is relaxed with density functional theory in VASP, a plane-wave PAW code, using rev-vdW-DF2, a nonlocal van der Waals functional, with spin. DFT starts from a learned potential's guess (PET-MAD or PET-OMat) where that lies near the starting structure, and from the starting structure too where the guess goes far. A few collinear magnetic orders are tried wherever a moment survives, and the relaxation keeps the starting symmetry unless such an order lowers it. All this is at 0 K, for perfectly ordered crystals, without zero-point energy, spin–orbit coupling or a Hubbard U. VASP gives the energies, forces and stresses, and our own optimiser moves the atoms and the cell, with the stress corrected for the finite cutoff."}, "values": {"volume_Å3_per_atom": 18.92, "density_g_per_cm3": 12.59, "formation_energy_eV_per_atom": -0.295, "band_gap_eV": 0.0, "magnetic_order": "none"}, "structure": {"cell": {"a": 6.645, "b": 4.655, "c": 11.234, "beta": 101.42}, "sites": [["Pt", "2a", 0, 0, 0], ["Pt", "4e", 0.223, 0.1628, 0.673], ["Pt", "4e", 0.3315, 0.6671, 0.0022], ["Se", "4e", 0.0891, 0.1356, 0.3612], ["Se", "4e", 0.4847, 0.538, 0.3554]], "relaxed_in": "rev-vdW-DF2", "starting_structure": "a measured one from the Crystallography Open Database", "before_relaxation": {"space_group": "P2_1/c", "cell": {"a": 6.577, "b": 4.61, "c": 11.122, "beta": 101.59}, "sites": [["Pt", "2a", 0, 0, 0], ["Pt", "4e", 0.223, 0.163, 0.674], ["Pt", "4e", 0.331, 0.67, 0.003], ["Se", "4e", 0.089, 0.132, 0.364], ["Se", "4e", 0.491, 0.532, 0.359]]}}, "measured": ["Measured at an unlisted temperature: a = 6.577 Å, b = 4.610 Å, c = 11.122 Å and β = 101.59° (Matković and Schubert, Journal of the Less Common Metals, 1977; COD 9012387). The relaxed volume is 3.1% larger. In the measured cell, the relaxed fractional coordinates put every atom within 0.06 Å of its measured place."], "notes_on_the_results": {"notes": ["Relaxed Pt₅Se₄: space group P2_1/c, 18 atoms in the primitive cell, 18.92 Å³ per atom, 12.59 g/cm³", "Neighbours: Pt1 has 2 Se at 2.45 Å and 4 Pt (2 at 2.69 and 2 at 2.70 Å). Pt2 has 4 Se (2 at 2.46, 1 at 2.59 and 1 at 2.62 Å) and 2 Pt at 2.67 and 2.70 Å [PtSe₄, with angles of 77 to 164°; 1 more Se at 3.44 Å]. Pt3 has 3 Se (1 at 2.47, 1 at 2.50 and 1 at 2.51 Å) and 3 Pt (1 at 2.67, 1 at 2.69 and 1 at 2.74 Å). Se1 has 4 Pt at 2.45 to 2.62 Å. Se2 has 4 Pt at 2.46 to 2.59 Å.", "Formation energy: −0.295 eV per atom, from fcc Pt (space group Fm-3m) and trigonal Se (space group P3_121).", "Magnetism: no moments. No lower state came from starting with parallel spins.", "Band gap (rev-vdW-DF2): none, so it is a metal. The density of states at the Fermi level, averaged over about 0.1 eV, is 0.33 per eV per atom."]}, "run_times": {"this_calculation": ["VASP, rev-vdW-DF2 single point, 4 runs (18 atoms): from 72 s (18 k-points, spin-polarised, light settings) to 2.8 min (144 k-points) on 32 vCPUs, summing to 8.0 min.", "The learned potential PET-OMat, finite-difference Hessian to precondition DFT's relaxation (18 atoms): 9 s on 4 vCPUs (AMD EPYC).", "VASP, rev-vdW-DF2 relaxation (18 atoms, 72 k-points, 4 steps): 5.4 min on 32 vCPUs (Intel Xeon).", "VASP, rev-vdW-DF2 single point with band energies (18 atoms, 144 k-points, bands at 609 k-points): 14 min on 32 vCPUs (AMD EPYC).", "Together these used 14 vCPU-hours."]}}